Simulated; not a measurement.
{"formula": "CaMg30NiO32", "space_group": "P4/mmm", "property": "band gap", "method": {"name": "HSE06, without phonons or spin–orbit coupling", "program": "dft", "known_error": "In our tests on 44 magnetic insulators of 3d metals, HSE06 missed the measured gap, mostly an edge of absorption, by 0.7 eV on average, and was usually too wide."}, "notes": ["Whether the gap is direct is left open, since the calculated cell is nearly 32 copies of a smaller one, whose bands it folds together.", "Excitations within a partly filled d shell can absorb light far below this gap.", "The remaining notes are on the crystal's structure and ground state.", "r²SCAN+U can choose the wrong magnetic order, or give one to a crystal that really has none."], "caution": "The crystal's structure or ground state is in some doubt; see the notes after the results.", "structure": {"cell": {"a": 8.453, "c": 8.453}, "sites": [["Ca", "1a", 0, 0, 0], ["Mg", "1b", 0, 0, 0.5], ["Mg", "1d", 0.5, 0.5, 0.5], ["Mg", "2e", 0, 0.5, 0.5], ["Mg", "2f", 0, 0.5, 0], ["Mg", "4j", 0.2536, 0.2536, 0], ["Mg", "4k", 0.2504, 0.2504, 0.5], ["Mg", "8s", 0.2531, 0, 0.2529], ["Mg", "8t", 0.2509, 0.5, 0.2498], ["Ni", "1c", 0.5, 0.5, 0], ["O", "2g", 0, 0, 0.2626], ["O", "2h", 0.5, 0.5, 0.2516], ["O", "4i", 0, 0.5, 0.252], ["O", "4l", 0.2628, 0, 0], ["O", "4m", 0.2522, 0, 0.5], ["O", "4n", 0.251, 0.5, 0], ["O", "4o", 0.2508, 0.5, 0.5], ["O", "8r", 0.2502, 0.2502, 0.2497]], "relaxed_in": "r²SCAN+U (U = 2.4 eV on Ni)", "starting_structure": "a calculated one from the Materials Project"}, "values": {"band_gap_eV": 5.63, "gap_type": null, "least_direct_gap_eV": null, "sizes_of_the_largest_moments_within_atomic_spheres_μB": {"Ni": 1.71}}, "ground_state": {"method": "r²SCAN+U", "program": "dft", "energy_above_hull_meV_per_atom": 17, "band_gap_eV": 4.34, "magnetic_order": "ferromagnetic", "kind_of_order_is_decided_in_this_method": false}, "notes_on_the_results": {"notes": ["The remaining notes are on the crystal's structure and ground state.", "The magnetic order is undecided, since the lowest states are too close to rank with confidence. The spins lie 8.5 Å or more apart and hardly couple, so they would be paramagnetic at all but the lowest temperatures.", "The gap depends on the order: in r²SCAN+U and on the same k-points, another state, with opposed spins and no net moment, has a gap that is 0.06 eV wider."]}, "run_times": {"this_property": ["HSE06 single point with band energies (64 atoms, 8 k-points, bands at 3 k-points, spin-polarised): 59 s on 32 vCPUs (Intel Xeon)."]}}